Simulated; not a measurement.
{"material": "Fe(110) on Sc₂Si₂O₇(111) (thortveitite structure)", "family": "metal films on oxides and halides", "design": {"metal": "Fe(110)", "substrate": "Sc2Si2O7(111)"}, "interface": "Fe(110) on Sc₂Si₂O₇(111) (thortveitite structure)", "metal_structure": "bcc", "model": "A clean film on a clean face, at 0 K. It is strained to a common cell with at least six of its atoms to a layer, and never to a smaller one or a multiple of that, even where the two lattices match, so it usually meets the face at many different sites. The work of adhesion is the work to part them, or twice the metal's surface energy if that is less. The contact angle follows from it by the Young–Dupré equation.", "method": "r²SCAN+rVV10 with PAW at 450 eV, in the DFT code. The learned potential PET-MAD searched for the face's reconstruction and the film's placing, and DFT relaxed the lowest that it found, with the ceramic's lower half held and the film's outer layers rigid. There is no dipole correction. Each material's crystal and surface energy, and an insulator's band edges, were calculated once beforehand, and aren't among this design's timed runs.", "check_against_measurements": {"summary": "The work of adhesion was compared with published wetting, mostly read at second hand (Harding 1970, Ogino 1973, Li 1992, Gladkikh 2015, and others). Nearly all is of liquid drops, whose works were divided by 0.78, the median ratio of the liquids' measured tensions to the calculated surface energies. On 46 pairs, changes were 0.73 J/m² off, against 0.84 for predicting none, but changes of substrate alone were no better than predicting none, and Fe, Co and Ni on silica came out about 1 J/m² too low. So the least change is supported only for a change of metal. A single contact angle, fitted to all pairs, does better, at 0.60. Pairs that reacted in the laboratory were left out, though some are allowed here, such as Ti on MgO. The angle was not scored, and the height and the barrier are unchecked. Three pairs that were found later, on Y₂O₃ and BaTiO₃, were missed by 0.4 to 0.6 J/m², and leave those figures nearly as they are. Only 16 of the listed crystals were compared, so the rest are unchecked, as are films of Sb, Bi and compounds.", "properties": {"work of adhesion": {"bar": "missed, with an error in a change of 0.73 J/m² where at most 0.45 was allowed, and 73% of signs right where 80% were needed", "least_change_taken_as_resolved": "0.8 J/m²"}}, "failed": {"a work of adhesion's change between two substrates": "an error in a change of 0.68 J/m², against a bar of 0.45 and 0.60 for predicting no change"}}, "warnings": ["PET-MAD has no spin and distorts iron films, so this placing is little better than random. A defect left in the film can lower the work by about 0.25 J/m².", "The pair was screened for reactions by a potential with no spin, which can miss this metal's."], "work_of_adhesion_J_per_m2": 1.34, "work_to_part_J_per_m2": 1.34, "work_to_part_before_sides_relax_J_per_m2": 3.04, "work_to_part_by_PET_MAD_J_per_m2": 1.57, "given_back_as_sides_relax_J_per_m2": {"film": 0.11, "ceramic": 1.6}, "contact_angle_degrees": 122, "metal_surface_energy_J_per_m2": 2.84, "ceramic_surface_energy_mean_of_both_faces_J_per_m2": 1.45, "first_layer_above_highest_ceramic_atom_angstrom": 1.43, "first_layer_to_nearest_ceramic_atom": {"Fe–O": {"least_angstrom": 1.97, "mean_angstrom": 2.35, "film_atoms": 14, "film_atoms_near_the_least": 7, "near_means_within_angstrom": 0.35}, "Fe–Sc": {"least_angstrom": 2.61, "mean_angstrom": 3.32, "film_atoms": 14, "film_atoms_near_the_least": 3, "near_means_within_angstrom": 0.35}, "Fe–Si": {"least_angstrom": 2.54, "mean_angstrom": 3.13, "film_atoms": 14, "film_atoms_near_the_least": 5, "near_means_within_angstrom": 0.35}}, "in_the_top_angstrom_of_a_cell_of_the_bare_face": "4 O, 1 Sc and 1 Si", "area_angstrom2": 80.3, "film_principal_strains": [0.0242, -0.0276], "angle_as_laid_between_film_shortest_in_plane_bond_and_face_shortest_repeat_degrees": 12.9, "k_mesh": [4, 3, 1], "electron_barrier_with_HSE06_edges_eV": 2.04, "ceramic_HSE06_gap_on_its_mesh_eV": 6.42, "barrier_range_over_the_middle_atoms_eV": 0.41, "barrier_definition": "The bulk's HSE06 conduction edge, lined up on the electrostatic potential at the slab's middle atoms, less the slab's r²SCAN+rVV10 Fermi level. The range is the span of those atoms' line-ups. That span is between single sites of a thin, relaxed slab, and isn't the mean's error. In 173 test designs the innermost atoms alone moved the mean by at most about 0.25 eV.", "bulk_HSE06_and_r2SCAN_edges_seconds_on_16_CPUs": 15, "crystals": ["Sc₂Si₂O₇ is indexed in C2/m, with a = 6.503 Å, b = 8.477 Å, c = 4.677 Å, β = 102.8°, as DFT relaxed it. It started from the Crystallography Open Database's entry 1528085, which PET-MAD relaxed first."], "structure_relaxed_by_PET_MAD": {"cell_angstrom": [[-0.755, 7.52, 0.0], [-10.684, 0.0, 0.0], [0.0, 0.0, 26.468]], "elements": ["O", "O", "O", "O", "Sc", "Sc", "Si", "Si", "O", "O", "O", "O", "O", "O", "Si", "Si", "Sc", "Sc", "O", "O", "O", "O", "O", "O", "O", "O", "Sc", "Sc", "Si", "Si", "O", "O", "O", "O", "O", "O", "Si", "Si", "Sc", "Sc", "O", "O", "O", "O", "O", "O", "O", "O", "Sc", "Sc", "Si", "Si", "O", "O", "O", "O", "O", "O", "Si", "Si", "Sc", "Sc", "O", "O", "O", "O", "Fe", "Fe", "Fe", "Fe", "Fe", "Fe", "Fe", "Fe", "Fe", "Fe", "Fe", "Fe", "Fe", "Fe", "Fe", "Fe", "Fe", "Fe", "Fe", "Fe", "Fe", "Fe", "Fe", "Fe", "Fe", "Fe", "Fe", "Fe", "Fe", "Fe", "Fe", "Fe", "Fe", "Fe", "Fe", "Fe", "Fe", "Fe", "Fe", "Fe", "Fe", "Fe", "Fe", "Fe", "Fe", "Fe", "Fe", "Fe", "Fe", "Fe", "Fe", "Fe", "Fe", "Fe", "Fe", "Fe"], "positions_angstrom": [[-4.269, 7.024, 5.5], [-9.61, 7.024, 5.5], [-5.11, 3.63, 5.749], [-10.452, 3.63, 5.749], [-3.671, 4.913, 6.073], [-9.013, 4.913, 6.073], [-2.373, 0.264, 6.412], [-7.715, 0.264, 6.412], [-2.225, 6.454, 6.745], [-7.567, 6.454, 6.745], [-1.096, 1.321, 6.229], [-6.438, 1.321, 6.229], [-2.317, 3.629, 6.473], [-7.658, 3.629, 6.473], [-0.884, 2.968, 6.692], [-6.226, 2.968, 6.692], [-5.749, 7.149, 7.118], [-11.091, 7.149, 7.118], [-3.381, 0.955, 7.489], [-8.723, 0.955, 7.489], [-4.65, 5.547, 7.778], [-9.992, 5.547, 7.778], [-5.74, 2.961, 8.274], [-0.398, 2.961, 8.274], [-0.147, 0.275, 9.023], [-5.489, 0.275, 9.023], [-4.093, 1.953, 9.075], [-9.435, 1.953, 9.075], [-4.029, 5.262, 9.255], [-9.371, 5.262, 9.255], [-3.136, 3.898, 9.331], [-8.478, 3.898, 9.331], [-3.083, 6.495, 9.672], [-8.424, 6.495, 9.672], [-2.254, 1.54, 10.185], [-7.598, 1.505, 10.248], [-1.355, 0.183, 10.071], [-6.668, 0.154, 10.097], [-1.34, 3.486, 10.158], [-6.691, 3.467, 10.191], [-5.266, 5.101, 10.332], [-10.662, 5.116, 10.278], [-5.042, 2.305, 10.915], [-10.338, 2.401, 10.935], [-1.502, 7.314, 11.524], [-6.732, 7.312, 11.519], [-1.899, 4.328, 12.082], [-7.218, 4.372, 12.085], [-5.606, 5.742, 12.296], [-11.047, 5.779, 12.256], [-4.816, 2.205, 12.515], [-10.12, 2.488, 12.535], [-3.707, 1.218, 13.125], [-8.899, 1.704, 13.2], [-4.448, 3.761, 12.932], [-9.815, 4.062, 12.959], [-3.642, 5.996, 13.142], [-9.111, 6.246, 12.471], [-2.932, 4.437, 13.377], [-8.294, 4.964, 13.213], [-1.918, 0.39, 13.113], [-7.408, 0.427, 12.992], [-0.799, 2.079, 13.279], [-6.162, 1.919, 13.335], [-1.004, 6.869, 14.103], [-6.986, 6.27, 13.816], [-14.021, 11.028, 15.465], [-12.036, 9.849, 15.187], [-9.469, 9.666, 15.24], [-7.072, 9.046, 15.249], [-15.184, 8.734, 15.362], [-12.915, 7.627, 15.49], [-10.526, 7.531, 15.544], [-8.325, 6.514, 15.295], [-5.985, 6.58, 15.491], [-14.444, 5.812, 15.212], [-11.901, 5.45, 15.375], [-10.399, 11.875, 15.117], [-7.992, 11.844, 15.483], [-16.402, 11.017, 15.268], [-14.157, 12.461, 17.145], [-11.885, 11.402, 17.019], [-9.472, 11.174, 17.112], [-7.139, 10.412, 17.103], [-15.456, 10.225, 17.152], [-13.287, 9.31, 17.044], [-10.823, 9.169, 17.093], [-8.538, 8.282, 16.991], [-6.085, 8.14, 17.111], [-14.536, 7.194, 17.101], [-11.991, 6.834, 17.286], [-9.784, 5.902, 16.995], [-7.391, 5.881, 17.212], [-5.094, 5.015, 17.046], [-14.187, 10.604, 18.949], [-11.844, 10.067, 18.949], [-9.5, 9.53, 18.949], [-7.157, 8.993, 18.949], [-15.498, 8.456, 18.949], [-13.154, 7.918, 18.949], [-10.811, 7.381, 18.949], [-8.468, 6.844, 18.949], [-6.124, 6.307, 18.949], [-14.465, 5.77, 18.949], [-12.121, 5.233, 18.949], [-10.533, 12.216, 18.949], [-8.19, 11.678, 18.949], [-16.53, 11.141, 18.949], [-14.704, 11.947, 20.968], [-12.36, 11.41, 20.968], [-10.017, 10.873, 20.968], [-7.674, 10.336, 20.968], [-16.014, 9.798, 20.968], [-13.671, 9.261, 20.968], [-11.327, 8.724, 20.968], [-8.984, 8.187, 20.968], [-6.641, 7.65, 20.968], [-14.981, 7.113, 20.968], [-12.638, 6.576, 20.968], [-10.294, 6.038, 20.968], [-7.951, 5.501, 20.968], [-5.608, 4.964, 20.968]]}, "structure_relaxed_by_DFT": {"cell_angstrom": [[-0.755, 7.52, 0.0], [-10.684, 0.0, 0.0], [0.0, 0.0, 26.468]], "elements": ["O", "O", "O", "O", "Sc", "Sc", "Si", "Si", "O", "O", "O", "O", "O", "O", "Si", "Si", "Sc", "Sc", "O", "O", "O", "O", "O", "O", "O", "O", "Sc", "Sc", "Si", "Si", "O", "O", "O", "O", "O", "O", "Si", "Si", "Sc", "Sc", "O", "O", "O", "O", "O", "O", "O", "O", "Sc", "Sc", "Si", "Si", "O", "O", "O", "O", "O", "O", "Si", "Si", "Sc", "Sc", "O", "O", "O", "O", "Fe", "Fe", "Fe", "Fe", "Fe", "Fe", "Fe", "Fe", "Fe", "Fe", "Fe", "Fe", "Fe", "Fe", "Fe", "Fe", "Fe", "Fe", "Fe", "Fe", "Fe", "Fe", "Fe", "Fe", "Fe", "Fe", "Fe", "Fe", "Fe", "Fe", "Fe", "Fe", "Fe", "Fe", "Fe", "Fe", "Fe", "Fe", "Fe", "Fe", "Fe", "Fe", "Fe", "Fe", "Fe", "Fe", "Fe", "Fe", "Fe", "Fe", "Fe", "Fe", "Fe", "Fe", "Fe", "Fe"], "positions_angstrom": [[-4.269, 7.024, 5.5], [-9.61, 7.024, 5.5], [-5.11, 3.63, 5.749], [-10.452, 3.63, 5.749], [-3.671, 4.913, 6.073], [-9.013, 4.913, 6.073], [-2.373, 0.264, 6.412], [-7.715, 0.264, 6.412], [-2.225, 6.454, 6.745], [-7.567, 6.454, 6.745], [-1.096, 1.321, 6.229], [-6.438, 1.321, 6.229], [-2.317, 3.629, 6.473], [-7.658, 3.629, 6.473], [-0.884, 2.968, 6.692], [-6.226, 2.968, 6.692], [-5.749, 7.149, 7.118], [-11.091, 7.149, 7.118], [-3.381, 0.955, 7.489], [-8.723, 0.955, 7.489], [-4.65, 5.547, 7.778], [-9.992, 5.547, 7.778], [-5.74, 2.961, 8.274], [-0.398, 2.961, 8.274], [-0.147, 0.275, 9.023], [-5.489, 0.275, 9.023], [-4.093, 1.953, 9.075], [-9.435, 1.953, 9.075], [-4.029, 5.262, 9.255], [-9.371, 5.262, 9.255], [-3.136, 3.898, 9.331], [-8.478, 3.898, 9.331], [-3.083, 6.495, 9.672], [-8.424, 6.495, 9.672], [-2.257, 1.546, 10.137], [-7.607, 1.505, 10.218], [-1.355, 0.189, 10.082], [-6.671, 0.162, 10.097], [-1.339, 3.482, 10.189], [-6.692, 3.478, 10.219], [-5.289, 5.107, 10.287], [-10.672, 5.116, 10.24], [-5.09, 2.276, 10.897], [-10.369, 2.332, 10.923], [-1.495, 7.333, 11.53], [-6.723, 7.313, 11.513], [-1.867, 4.341, 12.071], [-7.192, 4.368, 12.059], [-5.581, 5.726, 12.271], [-10.999, 5.779, 12.228], [-4.757, 2.226, 12.493], [-10.061, 2.458, 12.52], [-3.597, 1.232, 12.955], [-8.832, 1.635, 13.148], [-4.396, 3.807, 12.765], [-9.76, 4.046, 12.775], [-3.633, 6.035, 13.129], [-9.078, 6.26, 12.57], [-2.961, 4.492, 13.322], [-8.297, 4.901, 13.23], [-1.835, 0.377, 13.186], [-7.287, 0.394, 13.01], [-0.675, 2.073, 13.406], [-6.037, 1.927, 13.44], [-1.044, 6.635, 14.043], [-6.884, 6.185, 13.843], [-13.965, 10.72, 15.459], [-11.693, 10.051, 15.343], [-9.28, 9.522, 15.306], [-6.863, 9.077, 15.404], [-15.176, 8.53, 15.422], [-12.899, 7.887, 15.774], [-10.521, 7.353, 15.44], [-8.199, 6.855, 15.576], [-5.85, 6.398, 15.5], [-14.247, 5.864, 15.451], [-11.889, 5.239, 15.453], [-10.266, 12.151, 15.538], [-8.001, 11.703, 15.432], [-16.257, 11.231, 15.578], [-14.471, 11.986, 17.514], [-12.116, 11.428, 17.477], [-9.788, 10.872, 17.476], [-7.44, 10.376, 17.468], [-15.784, 9.837, 17.487], [-13.445, 9.335, 17.522], [-11.092, 8.753, 17.478], [-8.754, 8.233, 17.461], [-6.404, 7.707, 17.494], [-14.741, 7.148, 17.502], [-12.377, 6.55, 17.561], [-10.038, 6.049, 17.505], [-7.706, 5.519, 17.517], [-5.367, 5.01, 17.512], [-13.958, 10.631, 19.514], [-11.614, 10.094, 19.514], [-9.271, 9.557, 19.514], [-6.928, 9.02, 19.514], [-15.268, 8.483, 19.514], [-12.925, 7.946, 19.514], [-10.581, 7.408, 19.514], [-8.238, 6.871, 19.514], [-5.895, 6.334, 19.514], [-14.235, 5.797, 19.514], [-11.892, 5.26, 19.514], [-10.304, 12.243, 19.514], [-7.961, 11.706, 19.514], [-16.301, 11.169, 19.514], [-14.474, 11.974, 21.532], [-12.131, 11.437, 21.532], [-9.787, 10.9, 21.532], [-7.444, 10.363, 21.532], [-15.784, 9.826, 21.532], [-13.441, 9.288, 21.532], [-11.098, 8.751, 21.532], [-8.754, 8.214, 21.532], [-6.411, 7.677, 21.532], [-14.752, 7.14, 21.532], [-12.408, 6.603, 21.532], [-10.065, 6.066, 21.532], [-7.722, 5.528, 21.532], [-5.378, 4.991, 21.532]]}, "notes_on_the_results": {"warnings": ["The ceramic's top, from which the height is taken, is at its highest O, and 0.24 Å above the bare face's. Of the atoms in its outer 1 Å, 3 of 9 O have risen by 0.24 to 0.62 Å, 2 of 2 Si have risen by 0.36 to 0.45 Å, 3 of 9 O have sunk by 0.12 to 0.30 Å and 1 of 2 Sc has sunk by 0.23 Å. The rest have kept their heights within 0.1 Å."]}, "run_times": ["search of a film's placings with PET-MAD (122 atoms): 187 s on 16 vCPUs (Intel Xeon).", "r²SCAN+rVV10 relaxation of a slab (122 atoms): 1,338 s on 60 vCPUs (AMD EPYC).", "r²SCAN+rVV10 relaxation of a slab, 5 runs (56 to 66 atoms): 178 to 540 s each on 16 vCPUs (AMD EPYC, Intel Xeon).", "r²SCAN+rVV10 levels of a slab (122 atoms): 345 s on 60 vCPUs (AMD EPYC)."]}